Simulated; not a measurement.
{"formula": "Mn2PuSe4", "space_group": "Cmcm", "property": "Bader charges", "method": {"name": "r²SCAN, with Bader's analysis of the density", "program": "our DFT code", "known_error": "In our tests on over 100 crystals, our DFT code's and VASP's mean charges of an element differed by 0.01 e in the median, and by about 0.3 e at most, in perchlorates, where our DFT code's match a calculation with all the electrons."}, "notes": ["A Bader charge is not an oxidation state: in a salt it's usually smaller, and in an alloy it also counts how the atoms share the space.", "Our own script averages the atoms' charges, and gives any maximum of the density on a bond between two like atoms of a non-metal or metalloid to those atoms.", "Electrons between the atoms, as in an electride, count as an atom's unless the density has a maximum there.", "The values leave out spin–orbit coupling.", "The remaining notes are on the crystal's structure and ground state.", "A partly filled 5f shell has several states in r²SCAN, and a calculation can end in one that is up to 0.1 eV per atom above the lowest, with another gap and another ranking of the magnetic orders.", "r²SCAN puts the filled 5f levels of plutonium too high and the empty ones too low, which can close a gap, and then makes its magnetic order unreliable.", "Without a U, r²SCAN can turn an insulating sulfide or selenide with moments into a metal, as r²SCAN did GaV₄S₈ in our tests, though most such metals had no gap in HSE06 either.", "r²SCAN can give a metal moments that are too large, or that the real one lacks, and can choose the wrong order."], "caution": "The crystal's structure or ground state is in some doubt; see the notes after the results.", "structure": {"cell": {"a": 3.889, "b": 12.619, "c": 12.789}, "sites": [["Mn", "8f", 0, 0.3676, 0.0653], ["Pu", "4c", 0, 0.1145, 0.25], ["Se", "4a", 0, 0, 0], ["Se", "4c", 0, 0.4456, 0.25], ["Se", "8f", 0, 0.2744, 0.6132]], "relaxed_in": "r²SCAN", "starting_structure": "a calculated one from the Alexandria database"}, "values": {"mean_charges_e": {"Mn": 1.21, "Pu": 1.73, "Se": -1.03}, "mean_basin_volumes_Å3": {"Mn": 11.9, "Pu": 20.9, "Se": 28.0}}, "ground_state": {"method": "r²SCAN", "program": "our DFT code", "energy_above_hull_meV_per_atom": 34, "magnetic_order": "ferromagnetic"}, "notes_on_the_results": {"notes": ["The remaining notes are on the crystal's structure and ground state.", "The ground state's moments on plutonium are the spins alone, without the orbital moments that spin–orbit coupling brings. The real moments on plutonium, and their order, may be quite different, or they may vanish."]}, "run_times": {"this_property": ["Our DFT code, r²SCAN single point with Bader charges (14 atoms, 324 k-points, spin-polarised): 3.4 min on 16 vCPUs (Intel Xeon)."]}}